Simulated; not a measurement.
{"formula": "MnH2Cl6", "space_group": "C2/c", "property": "electric field gradients and quadrupole couplings", "method": {"name": "r²SCAN+U+rVV10 (U = 1.7 eV on Mn)", "program": "dft", "known_error": "In our tests on 74 crystals, none a known magnet or with a U, 83 quadrupole couplings lay typically 10% from the measured ones, but small ones can be far off, and in four salts with nearly degenerate d orbitals Fe's Mössbauer splittings were mostly 1.6 to 3 times too large."}, "notes": ["The gradients are for atoms at rest. Vzz is the tensor's principal value of largest size. A coupling is the size of eQVzz/h, for the isotope's tabulated quadrupole moment Q (Stone, IAEA, INDC(NDS)-0833, 2021). A site's number counts its element's sites in the structure's order.", "The gradients are those of the magnetic state, whose order, uneven filling of the orbitals or slight distortion can give a site a gradient or an asymmetry that the structure's symmetry forbids. Where it makes a site's atoms differ, the largest is given. An NQR line leaves out the hyperfine field of that order, which would split it.", "Our tests had no ²H.", "The remaining notes are on the crystal's structure and ground state.", "In our tests on five chlorides and bromides, the gap in r²SCAN with a U was up to 1.5 eV too narrow.", "r²SCAN+U+rVV10 can choose the wrong magnetic order, or give one to a crystal that really has none."], "caution": "The crystal's structure or ground state is in some doubt; see the notes after the results.", "structure": {"cell": {"a": 12.317, "b": 10.762, "c": 5.838, "beta": 96.37}, "sites": [["Mn", "4e", 0, 0.0901, 0.25], ["H", "8f", 0.1258, 0.4767, 0.8062], ["Cl", "8f", 0.1053, 0.0721, 0.5988], ["Cl", "8f", 0.1103, 0.2291, 0.1331], ["Cl", "8f", 0.1302, 0.4075, 0.6243]], "relaxed_in": "r²SCAN+U+rVV10 (U = 1.7 eV on Mn)", "starting_structure": "a calculated one from the Alexandria database"}, "values": {"sites": {"Mn": {"Vzz_1e21_V_per_m2": 1.89, "asymmetry": 0.32, "isotope": "55Mn", "quadrupole_coupling_size_MHz": 15.1, "highest_NQR_line_MHz": 4.43}, "H": {"Vzz_1e21_V_per_m2": 2.2, "asymmetry": 0.02, "isotope": "2H", "quadrupole_coupling_size_MHz": 0.152, "highest_NQR_line_MHz": 0.115}, "Cl1": {"Vzz_1e21_V_per_m2": -18.0, "asymmetry": 0.51, "Vzz_axis": "at 88° to its shortest bond (to Mn)", "isotope": "35Cl", "quadrupole_coupling_size_MHz": 35.5, "highest_NQR_line_MHz": 18.5}, "Cl2": {"Vzz_1e21_V_per_m2": 24.9, "asymmetry": 0.08, "Vzz_axis": "towards a neighbouring Mn", "isotope": "35Cl", "quadrupole_coupling_size_MHz": 49.2, "highest_NQR_line_MHz": 24.6}, "Cl3": {"Vzz_1e21_V_per_m2": 28.5, "asymmetry": 0.16, "Vzz_axis": "towards a neighbouring H", "isotope": "35Cl", "quadrupole_coupling_size_MHz": 56.2, "highest_NQR_line_MHz": 28.2}}}, "ground_state": {"method": "r²SCAN+U+rVV10", "program": "dft", "energy_above_hull_meV_per_atom": 52, "magnetic_order": "ferromagnetic", "kind_of_order_is_decided_in_this_method": false}, "notes_on_the_results": {"notes": ["By Löwdin's projections, Cl1's p orbital along the axis of Vzz holds 1.95 electrons, and the two across it 1.69 each on average; Cl2's p orbital along the axis of Vzz holds 1.51 electrons, and the two across it 1.92 each on average; Cl3's p orbital along the axis of Vzz holds 1.41 electrons, and the two across it 1.96 each on average. These counts move charge from anions to cations, so they compare only between sites with like neighbours, and to about 0.03 electron. In our tests such counts followed large changes of a gradient, but not always those of about 10%.", "The remaining notes are on the crystal's structure and ground state.", "The magnetic order is undecided, since the lowest states are too close to rank with confidence.", "The gap depends on the order: in r²SCAN+U+rVV10 and on the same k-points, another state, with opposed spins and no net moment, has a gap that is 0.06 eV wider."]}, "run_times": {"this_property": ["r²SCAN+U+rVV10 single point with electric field gradients (18 atoms, 120 k-points, spin-polarised): 30 s on 16 vCPUs (AMD EPYC).", "r²SCAN+U+rVV10 single point (18 atoms, 120 k-points, spin-polarised): 36 s on 16 vCPUs (AMD EPYC).", "Together these used 18 vCPU-minutes."]}}